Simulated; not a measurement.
{"formula": "Sc3VRu4", "space_group": "P4/mmm", "property": "orbital make-up of the electronic states", "method": {"name": "r²SCAN, with Löwdin's projections of the states", "program": "our DFT code", "known_error": "In our tests on 61 crystals, our DFT code and VASP agreed within 0.05 eV on a centre and 1 point on a share nine times in ten, but another choice of orbitals often changes a share by 10 to 60% of itself, and typically moves a centre by 0.1 eV, or by 0.3 for an early metal's d and 0.7 for a metal's p."}, "notes": ["Our DFT code projects the states on free atoms' orbitals, made orthogonal by Löwdin's method, and our own script averages over energy, so counts and shares are approximate.", "A shell's centre is the mean energy of the middle 80% of its filled states, over all its element's atoms, and its marks are the means around their 10% and 90% points. Its count includes its share of the bonds, so a formally empty shell has one too.", "Energies are from the Fermi level, and states are counted down to −12 eV, or −17 for Sc 3d and V 3d. A shell may have gaps between its marks, so its centre is a mean and needn't be a level. Weight in a distant band can pull a mark far out, and the centre too.", "Densities of states are of both spins, and are converged to about 5%, except beside narrow peaks and in dips. Those at the Fermi level are averaged over about 0.1 eV, so beside a steep edge they take in its tail.", "The rest of the states lies in shells that aren't named, such as most elements' outer s, or in no orbital, as between the atoms. Most metals' empty p shells aren't projected on, so their neighbours' counts and shares take in part of that weight.", "The d shell of Sc is wide enough to take in part of the neighbours' states, so its weight in the filled states and at the Fermi level can be too high."], "structure": {"cell": {"a": 3.121, "c": 12.727}, "sites": [["Sc", "1a", 0, 0, 0], ["Sc", "2g", 0, 0, 0.2515], ["V", "1b", 0, 0, 0.5], ["Ru", "2h", 0.5, 0.5, 0.1285], ["Ru", "2h", 0.5, 0.5, 0.3894]], "relaxed_in": "r²SCAN", "starting_structure": "a calculated one from the Alexandria database"}, "values": {"filled_shells": {"Sc 3d": {"electrons_per_atom": 1.8, "centre_eV": -1.95, "lower_mark_eV": -3.5, "upper_mark_eV": -0.5}, "V 3d": {"electrons_per_atom": 3.7, "centre_eV": -2.5, "lower_mark_eV": -4.1, "upper_mark_eV": -0.7}, "Ru 4d": {"electrons_per_atom": 7.5, "centre_eV": -2.13, "lower_mark_eV": -3.7, "upper_mark_eV": -0.7}}, "states_at_the_fermi_level_per_eV_per_atom": 0.4, "mean_states_per_eV_per_atom_in_ranges_from_the_fermi_level": {"−1.5 to 0 eV": 1.19, "−0.3 to 0 eV": 0.56, "0 to 0.3 eV": 0.37, "0 to 1.5 eV": 0.71}, "shares_at_the_fermi_level_percent": {"Ru 4d": 37, "Sc 3d": 25, "V 3d": 11, "the rest": 26}, "states_at_the_fermi_level_per_eV_per_atom_of_its_element": {"Sc 3d": 0.27, "V 3d": 0.37, "Ru 4d": 0.3}}, "ground_state": {"method": "r²SCAN", "program": "our DFT code", "energy_above_hull_meV_per_atom": 9, "magnetic_order": "none"}, "notes_on_the_results": {"notes": ["Within 1.5 eV of the Fermi level the density of states, per eV and atom and averaged over about 0.1 eV, is highest (1.71) at −1.35 eV. Within 1.5 eV of the Fermi level it is lowest (0.35) at +0.20 eV."]}, "run_times": {"this_property": ["Our DFT code, r²SCAN single point with density of states (8 atoms, 363 k-points, 2,646-point k-mesh for the density of states): 10 s on 16 vCPUs (AMD EPYC)."]}}